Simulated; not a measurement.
{"formula": "BaLa2NiO5", "space_group": "Immm", "property": "surface energy and band edges", "of": {"face": "(0 1 1)", "termination": "half a plane of Ba, with O at 0.63 Å beneath it as cut"}, "method": {"name": "r²SCAN+U (U = 2.4 eV on Ni) on a slab, with HSE06 for the band edges that are marked so", "program": "dft", "known_error": "Magnets with a gap are untested, and on ten faces of other crystals ionisation energies were on average 0.8 eV too low in r²SCAN and 0.4 eV off in HSE06, and up to 1.7 and 1.1 too low. No slab in those tests had a U."}, "notes": ["The slab was started in the crystal's magnetic order, and no other was tried at the face.", "The band edges are the crystal's own, and leave out the face's states in the gap.", "The moments are sizes, for each element's outermost atoms, however deep those lie. Each is within a sphere whose radius is about 0.4 of its atom's shortest bond, so a change in that bond at the face changes the value by that alone.", "The cut leaves half of one plane on each side, and a face that ends in a whole plane can have very different values.", "The cut breaks 19.3 Ba–O (3.00 to 3.02 Å) and 7.7 La–O (2.42 Å) bonds per nm², for the two new faces together.", "With a U, the d or f electrons at a face may have several states, and no other was sought.", "The slab is bare and stoichiometric. A learned potential (PET-OMat) chose its cut and starting positions, from which r²SCAN+U relaxed it, with its middle held. A reconstruction may have been missed.", "The remaining notes are on the crystal's structure and ground state.", "In our tests on oxides of divalent Mn or Ni, the gap in r²SCAN with a U was mostly too narrow, by up to 1.8 eV.", "r²SCAN+U can choose the wrong magnetic order, or give one to a crystal that really has none."], "caution": "Some of these results are doubtful; see the notes after them.", "values": {"surface_energy_J_per_m2": 0.89, "ionisation_energy_eV": 3.05, "electron_affinity_eV": 0.46, "ionisation_energy_hse06_eV": 3.6, "electron_affinity_hse06_eV": 0.08, "gap_at_face_eV": 2.34, "empty_surface_states_below_conduction_bottom_eV": 0.25, "tensile_surface_stress_averaged_over_directions_N_per_m": 0.4, "outer_atoms_move_out_from_slab_middle_A": {"Ba": -0.42}, "moment_within_spheres_of_topmost_atoms_μB": {"Ni": 1.6}, "their_moment_within_spheres_in_the_crystal_μB": {"Ni": 1.62}}, "structure": {"cell": {"a": 3.888, "b": 6.038, "c": 11.851}, "sites": [["Ba", "2a", 0, 0, 0], ["La", "4j", 0.5, 0, 0.2979], ["Ni", "2c", 0.5, 0.5, 0], ["O", "2d", 0.5, 0, 0.5], ["O", "8l", 0, 0.2422, 0.3584]], "relaxed_in": "r²SCAN+U (U = 2.4 eV on Ni)", "starting_structure": "a calculated one from the Open Quantum Materials Database", "slab": {"atoms": 54, "thickness_A": 16.1, "surface_cell": {"a": 6.93, "b": 7.78, "gamma": 106.3}}}, "ground_state": {"method": "r²SCAN+U", "program": "dft", "energy_above_hull_meV_per_atom": 0, "magnetic_order": "antiferromagnetic"}, "notes_on_the_results": {"notes": ["The lowest of the face's empty states lies only 0.71 eV under the vacuum level, and so may reach well outside the face.", "The surface stress isn't converged with thickness: a thinner slab gives 0.1 N/m."]}, "run_times": {"this_property": ["The learned potential PET-OMat, first guess at the structure, which DFT may not use (18 atoms): 9 s on 4 vCPUs (AMD EPYC).", "The learned potential PET-OMat, screening and relaxations of candidate slabs, 5 runs: from 8 s (at most 96 atoms) to 3.8 min (at most 96 atoms, 12 faces) on 16 vCPUs, summing to 10 min.", "r²SCAN+U relaxation in a fixed cell, 6 runs (spin-polarised, cell with vacuum): from 83 s (36 atoms, 9 k-points, 7 steps) to 11 min (162 atoms, 4 k-points, 8 steps) on 16 vCPUs (Intel Xeon), summing to 27 min.", "r²SCAN+U single point, 9 runs (spin-polarised, cell with vacuum): from 17 s (36 atoms, 4 k-points) to 4.9 min (162 atoms, 4 k-points) on 16 vCPUs (Intel Xeon), summing to 15 min.", "r²SCAN+U single point, 3 runs (18 atoms, spin-polarised): from 21 s (52 k-points) to 33 s (45 k-points) on 4 vCPUs (Intel Xeon), summing to 81 s.", "r²SCAN+U single point with band energies, 3 runs (spin-polarised, cell with vacuum): from 3.1 min (54 atoms, 9 k-points, bands at 20 k-points) to 10 min (162 atoms, 4 k-points, bands at 12 k-points) on 16 vCPUs, summing to 16 min.", "r²SCAN+U single point with band energies (18 atoms, 3×3×3 k-mesh, bands at 1 k-point, spin-polarised): 9 s on 4 vCPUs (Intel Xeon).", "HSE06 single point with band energies (18 atoms, 3×3×3 k-mesh, bands at 3 k-points, spin-polarised): 28 s on 16 vCPUs (AMD EPYC).", "HSE06 single point, 3 runs (spin-polarised, cell with vacuum): from 2.6 min (36 atoms, 4 k-points) to 12 min (72 atoms, 4 k-points) on 16 vCPUs (Intel Xeon), summing to 25 min.", "Together these used 25 vCPU-hours.", "These runs were for 3 cuts of its faces together."]}}